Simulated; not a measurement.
{"formula": "RbSrUBr6", "space_group": "P-31c", "property": "magnetic ground state among collinear orders", "method": {"name": "r²SCAN+U (U = 1 eV on uranium)", "program": "dft", "known_error": "On oxides and halides of Ce and uranium we have tested it on only two measured magnets, which are too few to give its error."}, "notes": ["The moments are spins alone, and a site's is that within a sphere whose radius is about 0.4 of its atom's shortest bond.", "The values with spin–orbit coupling rest on a further run, with no atom moved and the spins started along c. All the others leave it out. A small change in an actinide's spin doesn't show that the coupling matters little.", "The moments on uranium are the spins alone, without the orbital moment, which opposes the spin and is usually as large or larger. The real moments on uranium, and their order, may be quite different, or they may vanish.", "This is the lowest state found from seven collinear starts.", "In our tests on UO₂, CeO₂ and CeF₃, the gap in r²SCAN+U was about 1 to 3 eV too narrow (against the measured gaps in Chen and Kaltsoyannis, J. Phys. Chem. C 126, 11426, 2022; Lukens et al., Chemical Science, 2023; and Itoh et al., Journal of Luminescence, 2009).", "With spin–orbit coupling a gap in r²SCAN+U is usually too narrow, so it needn't be nearer the real one than the gap without."], "caution": "Some of these results are doubtful; see the notes after them.", "values": {"magnetic_order": "ferromagnetic", "kind_of_order_is_decided_in_this_method": false, "net_moment_μB_per_formula_unit": 3.0, "magnetisation_T": 0.092, "site_moments_μB": {"U": 2.79}, "with_spin_orbit": {"sizes_of_spin_moments_μB": {"U": 2.68}, "net_spin_moment_μB_per_formula_unit": 2.9}, "without_it_on_the_same_k_points": {"sizes_of_spin_moments_μB": {"U": 2.79}, "net_spin_moment_μB_per_formula_unit": 3.0}}, "structure": {"cell": {"a": 7.825, "c": 14.379}, "sites": [["Rb", "2b", 0, 0, 0], ["Sr", "2c", "1/3", "2/3", 0.25], ["U", "2d", "2/3", "1/3", 0.25], ["Br", "12i", 0.0117, 0.3749, 0.6336]], "relaxed_in": "r²SCAN+U (U = 1 eV on uranium)", "starting_structure": "a calculated one from the Alexandria database"}, "ground_state": {"method": "r²SCAN+U", "program": "dft", "energy_above_hull_meV_per_atom": 29}, "notes_on_the_results": {"notes": ["The magnetic order is undecided, since the lowest states are too close to rank with confidence. One of them has opposed spins and no net moment, and the values are for another. The spins lie 7.8 Å or more apart and hardly couple, so they would be paramagnetic at all but the lowest temperatures.", "The electrons with a U may settle in several states, and this is the lowest that a search found in this cell. A run that starts from free atoms' orbitals, with high parallel spins, ends instead in a metal. That lies 83 meV per atom above the lowest state that a search of the orbitals finds, with both on a starting guess that a learned potential had relaxed and DFT hadn't."]}}